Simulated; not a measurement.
{"formula": "Ba3SrY2Sb2O12", "space_group": "R3", "property": "piezoelectric response", "method": {"name": "r²SCAN, from the Berry phases and stresses of strained cells, the Born charges and the vibrations at Γ, at 0 K", "program": "dft", "known_error": "In our tests of r²SCAN on three crystals like wurtzite, d₃₃ was 2 to 20% from the measured one, and a soft crystal's coefficients, or those whose electrons' and atoms' parts largely cancel, can be much further off."}, "notes": ["The coefficients are the independent ones of one domain, in Voigt's notation, with x along a and y in the plane of a and b. e is for a held strain, and d for a free crystal. Both change sign in the inverted crystal.", "The values leave out spin–orbit coupling.", "The remaining notes are on the crystal's structure and ground state.", "The gap in r²SCAN is typically 20 to 30% too narrow, by our tests."], "caution": "Some of these results are doubtful; see the notes after them.", "structure": {"cell": {"a": 5.944, "c": 28.988}, "sites": [["Ba", "3a", 0, 0, 0], ["Ba", "3a", 0, 0, 0.2497], ["Ba", "3a", 0, 0, 0.4997], ["Sr", "3a", 0, 0, 0.7484], ["Y", "3a", 0, 0, 0.3754], ["Y", "3a", 0, 0, 0.874], ["Sb", "3a", 0, 0, 0.1241], ["Sb", "3a", 0, 0, 0.6252], ["O", "9b", 0.0187, 0.5349, 0.2522], ["O", "9b", 0.0213, 0.5629, 0.7515], ["O", "9b", 0.1404, 0.3517, 0.8301], ["O", "9b", 0.1499, 0.3545, 0.3319]], "relaxed_in": "r²SCAN", "starting_structure": "a calculated one from the Materials Project"}, "values": {"largest_longitudinal_e_C_per_m2": null, "largest_longitudinal_d_pC_per_N": null, "largest_shear_d_pC_per_N": null, "size_of_hydrostatic_d_pC_per_N": null, "largest_longitudinal_g_mV_m_per_N": null, "largest_thickness_coupling_k2_percent": null, "largest_shear_thickness_coupling_k2_percent": null, "largest_clamped_film_e31f_C_per_m2": null, "largest_harvesting_figure_GPa": null, "e_C_per_m2": null, "d_pC_per_N": null}, "ground_state": {"method": "r²SCAN", "program": "dft", "energy_above_hull_meV_per_atom": 9, "magnetic_order": "none"}, "notes_on_the_results": {"notes": ["The numbers that follow are only as calculated, and are too unsure to count as results. A small error in the forces would change the coefficients e by more than a quarter, mostly through the vibration at 35 cm⁻¹. That vibration's kinetic energy is 91% O.", "Piezoelectric stress coefficients, with x along a and y in the plane of a and b: e₁₁ = 0.59, e₁₄ = 0.63, e₁₅ = −0.37, e₂₂ = −0.38, e₃₁ = −0.32 and e₃₃ = 0.36 C/m². Strain coefficients, for a free crystal, as calculated but too unsure to count: d₁₁ = 7.7, d₁₄ = 14.8, d₁₅ = −8.6, d₂₂ = −5.1, d₃₁ = −1.7 and d₃₃ = 2.9 pC/N.", "Elastic constants, with the atoms free and no field: C₁₁ = 226, C₁₂ = 117, C₁₃ = 92.0, C₃₃ = 231, C₄₄ = 62.1, C₁₄ = −7.8 and C₁₅ = 16.1 GPa.", "The longitudinal e is largest in size along (x, y, z) = (0.31, 0.90, 0.31), at −0.89 C/m². Of that, 0.00 comes from the electrons with the atoms held, and −0.89 from the atoms' shifts, to which the vibration at 35 cm⁻¹ (91% O, by kinetic energy) gives −0.81.", "The coupling k² of a plate's longitudinal thickness vibration is too unsure to count as a result, since a strain or a vibration is so soft that a small error in its stiffness would change it by more than a quarter. A shear thickness vibration's k² is too unsure to count as a result, since a small error in the forces would change it by more than a quarter.", "A clamped film's transverse coefficient e₃₁,f is too unsure to count as a result, since a small error in the forces would change it by more than a quarter.", "The strain coefficients d are too unsure to count one by one, since together they would change by more than a quarter with C₁₁, C₂₂, … C₆₆ each 1 GPa stiffer and the vibrations stiffer by their likely error. Most of that change comes from the vibrations, the lowest of which is at 35 cm⁻¹. So stiffened, the largest longitudinal d would be 4.2 pC/N, a plate's largest voltage coefficient g would be 22.6 mV m/N and the largest shear coefficient would be 7.8 pC/N. The hydrostatic coefficient, which is the polarisation that an equal pressure on all sides gives, is less sensitive, and is 0.5 pC/N in size. For a field along the polar axis, in whichever sense gives the larger result, the least of the three principal strain coefficients is −1.7 pC/N.", "Those oversensitive figures came out as follows: the longitudinal k² 1.8%, the shear k² 8.0%, e₃₁,f 1.57 C/m², e₃₁,f²/ε 13.0 GPa, the largest longitudinal d 10.8 pC/N, a plate's largest g 50.6 mV m/N and the largest shear coefficient 22.0 pC/N.", "The remaining notes are on the crystal's structure and ground state.", "The crystal's relaxation began in space group P1 with 20 atoms in the primitive cell, and ended within 0.03 Å of the higher symmetry of space group R3."]}, "run_times": {"this_property": ["r²SCAN DFPT Γ-point phonons, permittivity and Born charges with their ground state (20 atoms, 32 k-points, further k-points of its own for the field's response): 84 s on 16 vCPUs (AMD EPYC).", "r²SCAN single point with Berry-phase polarisation, 13 runs (20 atoms, 75 k-points): 13 to 20 s each on 16 vCPUs (AMD EPYC), summing to 3.3 min.", "Together these used 75 vCPU-minutes."]}}